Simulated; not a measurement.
{"formula": "Pt5AuSi", "space_group": "P4/mmm", "property": "electric field gradients and quadrupole couplings", "method": {"name": "r²SCAN", "program": "dft", "known_error": "These runs use's own PAW data, which differ from the ground state's."}, "notes": ["The gradients are for atoms at rest. Vzz is the tensor's principal value of largest size. A coupling is the size of eQVzz/h, for the isotope's tabulated quadrupole moment Q (Stone, IAEA, INDC(NDS)-0833, 2021). A site's number counts its element's sites in the structure's order.", "Spin–orbit coupling is left out, which can move the gradients at and beside Pt and Au. In our tests it moved some heavy elements' by next to nothing, and Bi's in Bi₂Se₃ by over half."], "caution": "Some of these results are doubtful; see the notes after them.", "structure": {"cell": {"a": 3.921, "c": 7.146}, "sites": [["Pt", "1a", 0, 0, 0], ["Pt", "4i", 0, 0.5, 0.2976], ["Au", "1c", 0.5, 0.5, 0], ["Si", "1b", 0, 0, 0.5]], "relaxed_in": "r²SCAN", "starting_structure": "a calculated one from the Alexandria database"}, "values": {"sites": {"Pt1": {"Vzz_1e21_V_per_m2": 5.29, "asymmetry": 0.0}, "Pt2": {"Vzz_1e21_V_per_m2": -1.65, "asymmetry": 0.42}, "Au": {"Vzz_1e21_V_per_m2": 3.88, "asymmetry": 0.0, "Vzz_axis": "along c", "isotope": "197Au", "quadrupole_coupling_size_MHz": 51.3, "highest_NQR_line_MHz": 25.7}, "Si": {"Vzz_1e21_V_per_m2": 0.24, "asymmetry": 0.0}}}, "ground_state": {"method": "r²SCAN", "program": "dft", "energy_above_hull_meV_per_atom": 41, "magnetic_order": "none"}, "notes_on_the_results": {"notes": ["By Löwdin's projections in the DFT code, Au's d orbitals hold 9.64 electrons, and dxy + dx²−y² − (dxz + dyz)/2 − dz² is −0.02, with z along the axis of Vzz. These counts move charge from anions to cations, so they compare only between sites with like neighbours, and to about 0.03 electron. A positive imbalance makes Vzz more positive, but uneven p orbitals, which aren't counted, often outweigh it.", "The gradient at Pt1 and Pt2 is what is left of large parts that cancel.", "The gradient at Au is less sure than the known error says. Those of linear gold(I) were 11 to 38% too small, and those of square-planar gold(III) up to 1.9 mm/s off, most of all where the measured one is near zero.", "At Pt1, Pt2 and Si, a coarser mesh of k-points may change the gradient by up to a quarter, or by 0.04 × 10²¹ V/m² where it is small.", "We haven't compared a gradient at Pt1 and Pt2 with measurement, so the known error doesn't cover it."]}, "run_times": {"this_property": ["r²SCAN single point with electric field gradients (7 atoms, 3,584 k-points): 46 s on 4 vCPUs (Intel Xeon).", "r²SCAN single point with electric field gradients on a coarser k-mesh as a check (7 atoms, 1,690 k-points): 49 s on 4 vCPUs (Intel Xeon).", "r²SCAN single point (7 atoms, 810 k-points): 17 s on 4 vCPUs (AMD EPYC).", "Together these used 7.5 vCPU-minutes."]}}